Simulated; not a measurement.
{"formula": "BaCr2PaO8", "space_group": "P-1", "property": "effective masses", "method": {"name": "r²SCAN+U without spin–orbit coupling or phonons, as the bare bands' conductivity masses, averaged over each edge's carriers at 300 K", "program": "The DFT code and BoltzTraP2 26.3.1"}, "notes": ["A carrier's mass is the harmonic mean over directions.", "The distance to the next band is the least at one k-point, among the states within 0.1 eV of the edge.", "A density-of-states mass is that of one band with both spins which would hold as many carriers.", "The moments are held in their order, which a real crystal may have lost at 300 K. Another order, even of nearly the same energy, can halve or double a heavy mass.", "Values are capped at 50 mₑ. A heavier mass is only rough, and the interpolation's noise can make it far too light.", "These masses can depend strongly on the U, and with the same U two codes differed by a quarter in one of our tests. Real carriers in such a crystal may hop as small polarons, which are left out.", "In reality an actinide's 5f bands are much changed by spin–orbit coupling and by correlation, which are left out, so the figures for any edge that is made of them are only a rough guide.", "Coordinates of k are in the reciprocal axes of the conventional cell.", "The remaining notes are on the crystal's structure and ground state.", "Few compounds of Pa have been made, so a missing competing phase is likelier than usual.", "r²SCAN+U can choose the wrong magnetic order, or give one to a crystal that really has none.", "With a U, an order of the d orbitals can distort a crystal far more than it really does."], "caution": "Some of these results are doubtful; see the notes after them.", "structure": {"cell": {"a": 5.692, "b": 9.333, "c": 9.466, "alpha": 63.25, "beta": 73.26, "gamma": 73.42}, "sites": [["Ba", "2i", 0.1854, 0.7182, 0.7782], ["Cr", "2i", 0.1431, 0.199, 0.5287], ["Cr", "2i", 0.394, 0.2919, 0.9637], ["Pa", "1a", 0, 0, 0], ["Pa", "1h", 0.5, 0.5, 0.5], ["O", "2i", 0.11, 0.0737, 0.7277], ["O", "2i", 0.1314, 0.6583, 0.5105], ["O", "2i", 0.1987, 0.1122, 0.4055], ["O", "2i", 0.2118, 0.1404, 0.0187], ["O", "2i", 0.2454, 0.4157, 0.0568], ["O", "2i", 0.2973, 0.8014, 0.9972], ["O", "2i", 0.379, 0.3082, 0.4775], ["O", "2i", 0.409, 0.4104, 0.7517]], "relaxed_in": "r²SCAN+U (U = 1 eV on Cr)", "starting_structure": "a calculated one from the Alexandria database"}, "values": {"electron_mass_mₑ": 32, "electron_masses_by_direction_mₑ": {"at 20° from the normal to the ab plane": 15, "at 11° from a": "over 50", "at 17° from [1−1−1]": "over 50"}, "electron_density_of_states_mass_mₑ": 14, "effective_density_of_conduction_states_at_300_K_per_cm3": 1.3e+21, "conduction_bottom_at": "zone-boundary point k = (0.5, 0, 0.5)", "distance_to_the_next_conduction_band_of_its_spin_eV": 0.0, "distance_to_the_conduction_bottom_of_the_other_spin_eV": 0.74, "hole_mass_mₑ": 5.1, "hole_masses_by_direction_mₑ": {"at 3° from a": 2.0, "at 16° from b": 17, "at 3° from the normal to the ab plane": 25}, "hole_density_of_states_mass_mₑ": 4.7, "effective_density_of_valence_states_at_300_K_per_cm3": 2.5e+20, "valence_top_at": "near k = (0.53, 0.06, 0.27)", "distance_to_the_next_valence_band_of_its_spin_eV": 0.01, "distance_to_the_valence_top_of_the_other_spin_eV": 2.1}, "ground_state": {"method": "r²SCAN+U", "program": "dft", "energy_above_hull_meV_per_atom": 196, "magnetic_order": "ferromagnetic"}, "notes_on_the_results": {"notes": ["Electrons, whose edge lies at the zone-boundary point k = (0.5, 0, 0.5): 15.3 mₑ at 20° from the normal to the ab plane, 61 at 11° from a and 82 at 17° from [1−1−1], with a harmonic mean of 31.8. Their density-of-states mass, that of one band with both spins which would hold as many carriers as all their valleys do, is 13.8 mₑ. At the edge's own wavevector, the next band of its spin lies 0.13 eV higher. Among the states within 0.1 eV of the edge, that vertical distance falls to zero. The other spin's edge lies about 0.74 eV higher.", "The valence band comes within 0.02 eV of its top at the zone-boundary point k = (0.5, 0, 0.5) too.", "HSE06 puts the valence top at zone-boundary point k = (0.5, 0.5, 0.5), so the holes' masses may differ from these.", "The gap of these bands, 0.61 eV, is well under HSE06's, 2.13, but HSE06 can overstate the gaps of such compounds, so either may be the nearer.", "The remaining notes are on the crystal's structure and ground state.", "The crystal's relaxation began in space group P-3m1 with 12 atoms in the primitive cell, and didn't keep that symmetry.", "In our tests on oxides of tetravalent or pentavalent Cr, so narrow a gap in r²SCAN with a U was typically a quarter of HSE06's. So it may be several times too narrow, though the only one that we could set against measurement was too wide."], "on_the_method": {"known_error": "We have no test on magnets or on bands as narrow as its electrons' and holes', whose masses depend strongly on the functional and the U, and whose real carriers often hop as small polarons."}}, "run_times": {"this_property": ["r²SCAN+U single point with band energies, 6 runs (24 atoms, 240 k-points, spin-polarised): from 1.8 min (bands at 2 k-points) to 5.0 min (bands at 320 k-points) on 16 vCPUs (AMD EPYC), summing to 21 min.", "BoltzTraP2, band interpolation and Boltzmann transport (24 atoms, 8 bands, 351 irreducible k-points): 5 s on 4 vCPUs (AMD EPYC).", "Together these used 5.5 vCPU-hours."]}}